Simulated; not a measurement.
{"formula": "NbCoNiB2", "space_group": "I-4m2", "property": "magnetic ground state among collinear orders", "method": {"name": "r²SCAN", "program": "dft", "known_error": "On metals of V to Ni other than oxides and halides in our tests, it told rightly whether a magnet has a net moment or is an antiferromagnet in 82 of 96, made strong magnets' net moments 14% too large on average, and gave moments to 13 of 22 that have no magnetic order. Its competing phases and elements may have used any of our builds. Put on one zero, their energies agreed within 0.13 meV per atom in nine of ten, but about one magnetic run in fifty ended in another state."}, "notes": ["r²SCAN puts the magnetic metals Cr, Fe and Co too low in energy beside many of their compounds, so one that has been made can seem unstable, most of all where that element is among its competing phases."], "structure": {"cell": {"a": 3.333, "c": 8.621}, "sites": [["Nb", "2a", 0, 0, 0], ["Co", "2c", 0, 0.5, 0.25], ["Ni", "2d", 0, 0.5, 0.75], ["B", "4e", 0, 0, 0.3951]], "relaxed_in": "r²SCAN", "starting_structure": "a calculated one from the Open Quantum Materials Database"}, "values": {"magnetic_order": "none", "kind_of_order_is_decided_in_this_method": true, "net_moment_μB_per_formula_unit": 0.0}, "ground_state": {"method": "r²SCAN", "program": "dft", "energy_above_hull_meV_per_atom": 18}, "notes_on_the_results": {"notes": ["No lower state came from starting with parallel or opposed spins."]}}